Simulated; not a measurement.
{"formula": "KBaMnO4", "space_group": "Pnma", "property": "band gap and magnetic moments under pressure", "method": {"name": "r²SCAN+U (U = 1.7 eV on Mn), from cells of slightly less and more volume with the shape and atoms relaxed, at 0 K", "program": "dft", "known_error": "In our tests of r²SCAN on nine mostly stiff crystals without moments, the gap's dE/d ln V was on average 1.0 eV from the measured one and its dE/dP 7 meV per GPa, though a soft crystal's error per GPa can be many times that, and those tests say nothing of a magnet's slopes."}, "notes": ["The remaining notes are on the crystal's structure and ground state.", "In our tests on oxides, the gap in r²SCAN with a U missed measured ones by 0.5 eV on average, and was about as often too wide as too narrow.", "r²SCAN+U can choose the wrong magnetic order, or give one to a crystal that really has none."], "caution": "Some of these results are doubtful; see the notes after them.", "structure": {"cell": {"a": 7.779, "b": 5.802, "c": 10.285}, "sites": [["K", "4c", 0.1584, 0.25, 0.0807], ["Ba", "4c", 0.4906, 0.25, 0.8072], ["Mn", "4c", 0.2327, 0.25, 0.4184], ["O", "4c", 0.0156, 0.25, 0.4189], ["O", "4c", 0.3047, 0.25, 0.5743], ["O", "8d", 0.197, 0.51, 0.8428]], "relaxed_in": "r²SCAN+U (U = 1.7 eV on Mn)", "starting_structure": "a calculated one from the Materials Project"}, "values": {"gap_slope_with_pressure_meV_per_GPa": 10.7, "gap_slope_with_log_volume_eV": -0.58, "least_direct_gap_slope_with_log_volume_eV": null, "log_moment_slope_with_log_volume": 0.1, "hydrostatic_bulk_modulus_GPa": 53.7}, "ground_state": {"method": "r²SCAN+U", "program": "dft", "energy_above_hull_meV_per_atom": 0, "band_gap_eV": 2.1, "magnetic_order": "ferromagnetic", "kind_of_order_is_decided_in_this_method": false}, "notes_on_the_results": {"notes": ["With 2% less and more volume (steps of 0.02 in ln V), and the shape and atoms relaxed, in the same magnetic order, the pressure changes by +1.14 and −1.01 GPa, which is a bulk modulus of 53.7 GPa. Each 1% of volume changes a by 0.31%, b by 0.36% and c by 0.32%.", "The r²SCAN+U gap changes by +8 meV when squeezed and by −15 meV when stretched, so dE/d ln V is −0.58 eV and dE/dP is 10.7 meV per GPa. The two sides differ, so that slope is rough.", "The least direct gap changes by +6 meV when squeezed and by −16 meV when stretched. Those make no single slope. The squeezed side alone gives a dE/d ln V of −0.29 eV and the stretched side −0.79, and neither counts as a result.", "The integral of the spin density's size, which is 0.33 μB per atom, changes by −0.20% when squeezed and by +0.19% when stretched, so d ln m/d ln V is 0.10. The net moment doesn't change.", "A slope of under 1 eV in the volume is within the method's error, so even its sign is unsure.", "The remaining notes are on the crystal's structure and ground state.", "The magnetic order is undecided, since the lowest states are too close to rank with confidence.", "The gap depends on the order: in r²SCAN+U and on the same k-points, another state, with opposed spins and no net moment, has a gap that is 0.11 eV wider."]}, "run_times": {"this_property": ["r²SCAN+U relaxation in a fixed cell, 6 runs (28 atoms, 90 k-points, spin-polarised): from 24 s (1 step) to 61 s (5 steps) on 16 vCPUs (AMD EPYC), summing to 4.7 min.", "r²SCAN+U single point with band energies, 3 runs (28 atoms, 90 k-points, bands at 54 k-points, spin-polarised): 39 to 52 s each on 16 vCPUs (AMD EPYC), summing to 2.3 min.", "Together these used 1.9 vCPU-hours."]}}